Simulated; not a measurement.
{"material": "amorphous SiO₂/largely crystalline HfO₂ with an oxide layer of 75% Pm and 25% Eu", "family": "dipole layers between amorphous silica and largely crystalline hafnia", "design": {"dopant": "Eu", "codopant": "Pm", "share": 75}, "added_cations_1e14_per_cm2": {"Eu": 1.81, "Pm": 5.44}, "method": "Learned potentials made this structure. NEP89 quenched the two films, and PET-MAD relaxed them, and then, with every mass set to 25 u, melted the middle of the stack at 5000 K, held it at 3200 K for 4.5 ps, cooled it to 1400 K in 9 ps and then to 100 K, and relaxed it. r²SCAN in VASP at 420 eV (PAW, Γ point, dipole correction) then relaxed it for up to 12 steps, towards 0.12 eV/Å. Atoms tagged 0 stayed where the potentials put them, and those tagged 2 moved as one body. A threshold shift is the vacuum step of a blank, which is the same stack with a layer of HfO₂, less this stack's. The learned potential is poor for open 4f shells, so it melted Y in place of Eu, and only the DFT relaxation tells the two apart. There Eu is trivalent, with its 4f electrons held in the core, so their levels are left out of the gap. The learned potential is poor for open 4f shells, so it melted La in place of Pm, and only the DFT relaxation tells the two apart. There Pm is trivalent, with its 4f electrons held in the core, so their levels are left out of the gap. Our DFT code has no PAW file of Eu, Gd or Yb with 4f in the core, so VASP calculated these cells. The undoped ones are our DFT code's.", "check_against_measurements": "This method missed its check: for six elements, differences between mean shifts were 0.32 V off, where 0.25 was allowed and predicting no change gives 0.44. That supports a large change's direction, and not its size. The other quantities are unchecked. No measured shift was compared for Eu. No measured shift was compared for Pm.", "limits": "There is no silicon channel, gate metal or fixed charge, and the layer was put at the interface by hand. The potentials have no explicit long-range electrostatics. PET-MAD's energies favour large dipoles more than r²SCAN's do, so it probably exaggerates differences between layers. The slab's free faces can set its gap. The melt's height is fixed by an assumed volume for each oxide, which the added thickness mostly repeats.", "note": "This is one small glass. Its step scatters from glass to glass by 0.6 to 1.2 V, depending on the layer, so only the mean of many is a prediction. A state's shares are of its weight inside VASP's PAW spheres, and another division would give other shares.", "caution": "Some of these results are doubtful; see the notes after them.", "zero_of_the_shifts": "The blank only adds HfO₂ to HfO₂, which should shift nothing, yet its vacuum step lies 0.26 ± 0.05 V from that of the stack with no layer, for an unknown cause. So the zero of these shifts is unsure by about that much, and those from the blank were mostly more negative than the measured ones.", "threshold_shift_of_all_cells_V": {"mean": -0.5, "standard_error": 0.063, "cells": 128, "mean_from_the_stack_with_no_layer": -0.236}, "r2SCAN": {"vacuum_step_hafnia_less_silica_eV": -1.348, "slab_gap_eV": 4.377, "highest_filled_state_shares": {"O": 0.93, "Si": 0.01, "Hf": 0.01, "Pm": 0.05, "Eu": 0.0}, "lowest_empty_state_shares": {"O": 0.15, "Si": 0.0, "Hf": 0.85, "Pm": 0.0, "Eu": 0.0}, "threshold_shift_V": -0.24, "largest_force_left_eV_per_angstrom": 0.277, "dopants": {"Eu": {"effective_coordination_number": 5.83, "oxygen_bond_angstrom": 2.334, "share_of_its_oxygens_on_Si": 0.2, "share_of_its_oxygens_on_Hf": 0.8}, "Pm": {"effective_coordination_number": 5.81, "oxygen_bond_angstrom": 2.383, "share_of_its_oxygens_on_Si": 0.59, "share_of_its_oxygens_on_Hf": 0.52}}, "Si_O_Si_bridges": 41, "oxygens_on_one_Si": 14, "O_O_bonds": 0}, "structure_from_the_learned_potentials": {"cell_angstrom": [10.5, 10.5, 29.0], "elements": "O Si O O Si O O O O O O O Si Si O O Si Si O O Si O O O O O O Si Si O Si Si O Si Si Si O Si O O O Si Si O O O O O Si Si O O Si Si O O O O O O Si O O O O Si O O O O Si O O O O Hf O O Hf O O O O O O O Hf O O O O O O Hf O O O O Hf O O O Hf Hf O O Hf Hf O O O O O O O O Hf O Hf O Hf Hf O Hf O Hf O Hf O Hf Hf O Hf O O Hf O Hf Hf O O Hf O Hf Pm Pm O O Pm O O O Pm Pm O O Pm O Eu Eu O O O O", "tags": "11101010001001110000010010011111101100010101111100010010000101001011001012222211221111222121212211221211112221111112122212222121211121212221121111111111111111111111", "positions_angstrom": [[2.534, 8.152, 10.323], [2.029, 6.741, 11.082], [0.134, 3.994, 12.169], [10.174, 3.996, 5.093], [5.424, 9.241, 14.152], [6.128, 1.006, 5.571], [5.533, 1.827, 9.905], [4.032, 7.667, 8.194], [0.287, 7.834, 7.409], [8.171, 8.088, 7.758], [4.85, 3.185, 12.381], [9.475, 1.37, 5.484], [5.433, 10.312, 6.465], [3.377, 4.858, 9.347], [9.896, 8.713, 9.712], [8.715, 10.13, 12.057], [9.619, 8.668, 8.159], [2.504, 10.096, 6.727], [2.319, 4.42, 5.472], [2.261, 8.677, 5.925], [0.765, 8.012, 5.864], [6.947, 6.851, 9.854], [1.303, 0.606, 6.354], [10.314, 9.224, 5.254], [9.205, 5.899, 18.35], [5.412, 8.695, 6.148], [7.575, 3.194, 5.395], [0.19, 4.15, 13.822], [4.811, 10.297, 11.504], [6.325, 0.469, 11.804], [5.974, 5.83, 10.649], [7.839, 0.814, 11.29], [9.997, 3.861, 9.69], [4.936, 7.294, 6.89], [5.172, 3.142, 10.792], [10.018, 2.946, 11.049], [6.409, 2.52, 7.697], [6.594, 1.3, 8.758], [6.242, 6.45, 7.337], [0.6, 1.729, 11.056], [8.523, 5.543, 8.317], [8.52, 9.534, 13.649], [10.264, 0.127, 6.138], [7.864, 0.798, 9.642], [2.014, 5.596, 9.877], [2.924, 6.255, 12.334], [3.624, 3.511, 10.238], [4.529, 5.883, 9.861], [9.132, 2.937, 5.802], [0.816, 5.0, 5.725], [6.099, 10.469, 7.948], [4.707, 9.51, 10.055], [6.217, 2.586, 6.072], [9.75, 4.507, 8.191], [0.712, 7.319, 11.795], [9.269, 3.171, 7.406], [0.504, 5.069, 7.323], [4.152, 6.164, 6.014], [0.719, 6.55, 5.161], [5.957, 6.165, 12.197], [3.755, 4.588, 6.244], [1.766, 4.365, 14.201], [2.544, 9.824, 8.319], [3.454, 4.271, 7.808], [9.345, 8.193, 13.948], [7.463, 6.754, 8.33], [4.827, 7.918, 14.889], [8.571, 2.269, 11.57], [3.888, 0.28, 6.324], [4.923, 3.544, 5.746], [3.517, 8.809, 9.211], [9.679, 10.195, 7.601], [0.742, 2.164, 19.319], [2.607, 2.356, 21.887], [10.381, 2.347, 22.082], [4.011, 7.597, 22.377], [2.639, 0.599, 23.838], [7.89, 0.599, 23.838], [10.224, 3.973, 18.608], [6.196, 2.379, 17.036], [10.375, 5.844, 22.086], [7.885, 4.098, 23.853], [1.588, 4.581, 18.923], [8.948, 4.072, 20.289], [3.818, 4.018, 20.286], [4.005, 5.616, 17.975], [9.258, 4.094, 22.377], [2.635, 4.096, 23.848], [0.2, 0.592, 23.897], [1.633, 7.279, 19.193], [2.598, 5.842, 21.89], [6.515, 0.603, 19.604], [7.848, 5.842, 21.892], [7.748, 5.969, 19.786], [7.857, 2.358, 21.892], [10.381, 9.342, 22.078], [8.877, 9.4, 18.278], [3.919, 7.586, 20.3], [1.348, 2.347, 23.469], [7.887, 7.595, 23.842], [0.011, 0.816, 16.644], [5.446, 7.602, 23.907], [4.289, 7.344, 16.786], [10.155, 0.602, 18.58], [5.206, 0.073, 14.996], [6.116, 6.457, 16.712], [4.011, 4.098, 22.377], [6.599, 2.35, 23.474], [5.127, 9.346, 22.085], [1.036, 9.808, 13.588], [8.974, 0.643, 20.284], [6.677, 7.611, 19.459], [2.418, 1.645, 14.758], [6.651, 4.276, 19.11], [3.144, 2.531, 17.716], [0.196, 7.595, 23.902], [5.845, 4.401, 17.132], [5.451, 0.598, 23.9], [9.263, 7.593, 22.374], [5.444, 4.098, 23.906], [7.554, 9.382, 19.814], [4.016, 0.6, 22.373], [2.635, 7.595, 23.844], [6.595, 5.847, 23.477], [5.132, 2.351, 22.084], [7.462, 2.336, 19.771], [5.124, 5.85, 22.091], [2.848, 9.168, 19.578], [2.605, 9.345, 21.889], [2.996, 5.835, 19.726], [10.327, 7.804, 18.475], [4.416, 3.961, 15.682], [1.347, 9.342, 23.469], [0.963, 9.66, 18.959], [7.857, 9.345, 21.89], [2.714, 2.42, 19.627], [0.193, 4.094, 23.903], [9.268, 0.594, 22.372], [6.597, 9.347, 23.471], [3.456, 0.586, 20.095], [4.723, 9.188, 12.686], [1.343, 5.842, 23.473], [3.766, 8.943, 17.838], [0.593, 0.834, 14.775], [0.674, 9.746, 11.158], [2.54, 2.559, 12.427], [7.026, 8.991, 13.979], [10.402, 7.544, 16.539], [8.381, 6.624, 15.666], [10.223, 2.63, 14.254], [0.088, 3.868, 16.719], [8.927, 0.315, 14.545], [4.506, 5.575, 13.757], [1.037, 7.398, 14.168], [6.32, 4.235, 10.412], [8.796, 2.322, 18.266], [8.327, 2.319, 15.907], [9.866, 5.434, 14.306], [2.282, 4.394, 16.513], [4.302, 1.673, 16.048], [3.489, 0.701, 11.614], [2.804, 6.484, 15.744], [9.132, 7.628, 20.267], [7.486, 4.44, 15.952]]}, "structure_after_r2SCAN": {"cell_angstrom": [10.5, 10.5, 29.0], "elements": "O Si O O Si O O O O O O O Si Si O O Si Si O O Si O O O O O O Si Si O Si Si O Si Si Si O Si O O O Si Si O O O O O Si Si O O Si Si O O O O O O Si O O O O Si O O O O Si O O O O Hf O O Hf O O O O O O O Hf O O O O O O Hf O O O O Hf O O O Hf Hf O O Hf Hf O O O O O O O O Hf O Hf O Hf Hf O Hf O Hf O Hf O Hf Hf O Hf O O Hf O Hf Hf O O Hf O Hf Pm Pm O O Pm O O O Pm Pm O O Pm O Eu Eu O O O O", "tags": "11101010001001110000010010011111101100010101111100010010000101001011001012222211221111222121212211221211112221111112122212222121211121212221121111111111111111111111", "positions_angstrom": [[2.492, 8.161, 10.308], [1.964, 6.74, 11.044], [0.247, 3.868, 12.027], [10.174, 3.996, 5.093], [5.415, 8.888, 14.062], [6.128, 1.006, 5.571], [5.521, 1.795, 9.904], [4.032, 7.667, 8.194], [0.287, 7.834, 7.409], [8.171, 8.088, 7.758], [4.775, 3.141, 12.356], [9.475, 1.37, 5.484], [5.433, 10.312, 6.465], [3.358, 4.846, 9.341], [9.866, 8.719, 9.709], [8.754, 10.021, 12.0], [9.619, 8.668, 8.159], [2.504, 10.096, 6.727], [2.319, 4.42, 5.472], [2.261, 8.677, 5.925], [0.765, 8.012, 5.864], [6.937, 6.817, 9.855], [1.303, 0.606, 6.354], [10.314, 9.224, 5.254], [9.147, 5.633, 18.089], [5.412, 8.695, 6.148], [7.575, 3.194, 5.395], [0.294, 4.016, 13.664], [4.842, 10.192, 11.488], [6.346, 0.394, 11.776], [5.971, 5.793, 10.654], [7.869, 0.719, 11.256], [10.012, 3.792, 9.652], [4.936, 7.294, 6.89], [5.148, 3.111, 10.772], [10.056, 2.818, 10.959], [6.409, 2.52, 7.697], [6.594, 1.3, 8.758], [6.242, 6.45, 7.337], [0.619, 1.571, 10.972], [8.523, 5.543, 8.317], [8.532, 9.432, 13.596], [10.264, 0.127, 6.138], [7.868, 0.767, 9.614], [1.994, 5.596, 9.846], [2.816, 6.296, 12.33], [3.589, 3.48, 10.223], [4.517, 5.85, 9.868], [9.132, 2.937, 5.802], [0.816, 5.0, 5.725], [6.099, 10.469, 7.948], [4.727, 9.467, 10.017], [6.217, 2.586, 6.072], [9.75, 4.507, 8.191], [0.618, 7.298, 11.72], [9.269, 3.171, 7.406], [0.504, 5.069, 7.323], [4.152, 6.164, 6.014], [0.719, 6.55, 5.161], [5.928, 6.07, 12.206], [3.755, 4.588, 6.244], [1.892, 4.164, 13.986], [2.544, 9.824, 8.319], [3.454, 4.271, 7.808], [9.265, 8.042, 13.933], [7.463, 6.754, 8.33], [5.114, 7.408, 14.662], [8.619, 2.174, 11.534], [3.888, 0.28, 6.324], [4.923, 3.544, 5.746], [3.503, 8.802, 9.202], [9.679, 10.195, 7.601], [0.719, 1.888, 19.07], [2.511, 2.068, 21.608], [10.285, 2.06, 21.802], [3.915, 7.31, 22.098], [2.543, 0.311, 23.559], [7.795, 0.312, 23.559], [10.198, 3.693, 18.4], [6.326, 2.169, 16.646], [10.279, 5.556, 21.807], [7.789, 3.811, 23.574], [1.556, 4.311, 18.667], [8.897, 3.796, 20.026], [3.746, 3.744, 20.029], [3.962, 5.422, 17.725], [9.162, 3.807, 22.098], [2.539, 3.808, 23.568], [0.104, 0.305, 23.618], [1.556, 6.996, 19.027], [2.502, 5.554, 21.611], [6.484, 0.349, 19.311], [7.752, 5.554, 21.612], [7.671, 5.716, 19.492], [7.762, 2.07, 21.612], [10.285, 9.055, 21.799], [8.854, 9.134, 18.025], [3.852, 7.301, 20.058], [1.252, 2.059, 23.19], [7.792, 7.308, 23.563], [0.16, 0.608, 16.466], [5.35, 7.314, 23.628], [4.367, 7.1, 16.572], [10.132, 0.324, 18.337], [4.873, -0.559, 15.127], [6.266, 6.235, 16.713], [3.915, 3.811, 22.098], [6.504, 2.062, 23.195], [5.031, 9.059, 21.806], [0.991, 9.599, 13.485], [8.92, 0.367, 20.026], [6.619, 7.381, 19.304], [2.437, 1.51, 14.465], [6.633, 3.974, 18.834], [3.177, 2.252, 17.477], [0.1, 7.308, 23.623], [5.968, 4.176, 16.813], [5.355, 0.311, 23.62], [9.167, 7.306, 22.095], [5.348, 3.811, 23.627], [7.511, 9.137, 19.543], [3.921, 0.313, 22.094], [2.54, 7.308, 23.565], [6.499, 5.56, 23.198], [5.036, 2.063, 21.805], [7.44, 2.064, 19.498], [5.028, 5.562, 21.812], [2.775, 8.871, 19.342], [2.509, 9.058, 21.61], [2.948, 5.568, 19.475], [10.289, 7.544, 18.27], [4.473, 3.849, 15.475], [1.251, 9.055, 23.19], [0.906, 9.37, 18.735], [7.761, 9.058, 21.611], [2.68, 2.135, 19.367], [0.097, 3.806, 23.624], [9.172, 0.307, 22.093], [6.502, 9.06, 23.192], [3.389, 0.297, 19.847], [4.75, 9.007, 12.593], [1.248, 5.555, 23.194], [3.693, 8.608, 17.634], [0.639, 0.683, 14.594], [0.682, 9.627, 11.132], [2.522, 2.423, 12.269], [7.004, 9.06, 13.905], [10.426, 7.255, 16.351], [8.432, 6.377, 15.51], [10.293, 2.502, 14.077], [-0.008, 3.599, 16.506], [8.976, 0.24, 14.45], [4.362, 5.362, 13.586], [0.986, 7.276, 14.046], [6.304, 4.19, 10.395], [8.797, 2.038, 18.016], [8.523, 2.238, 15.727], [10.017, 5.321, 14.169], [2.306, 4.223, 16.324], [4.362, 1.436, 15.769], [3.523, 0.593, 11.626], [2.847, 6.366, 15.481], [9.07, 7.338, 20.005], [7.555, 4.266, 15.615]]}, "notes_on_the_results": {"known_limit": "Where our DFT code holds a lanthanide's 4f shell in the core, it uses pslibrary's PAW files with an added f projector. That projector was set by agreement with VASP, so a repeat in VASP isn't wholly independent. "}, "run_times": ["melt and quench of 2 cells with the learned potential PET-MAD, 64 runs (164 atoms): 1,916 to 7,999 s each on 4 vCPUs (AMD EPYC, Intel Xeon).", "r²SCAN relaxation in VASP, 128 runs (164 atoms): 861 to 7,116 s each on 16 vCPUs (AMD EPYC, Intel Xeon).", "HSE06 single point in VASP, 4 runs (164 atoms): 1,146 to 2,007 s each on 16 vCPUs (AMD EPYC)."]}